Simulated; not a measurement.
{"formula": "ZrTaC", "space_group": "P3m1", "property": "magnetic ground state among collinear orders", "method": {"name": "r²SCAN", "program": "dft", "known_error": "On metals with no moment on V to Ni or in an f shell in our tests, it told rightly whether a magnet has a net moment or is an antiferromagnet in 4 of 7, gave moments to 7 of 18 that have no magnetic order, and made weak magnets' moments several times too large. Its competing phases and elements may have used any of our builds. Put on one zero, their energies agreed within 0.13 meV per atom in nine of ten, but about one magnetic run in fifty ended in another state."}, "notes": ["The moments are spins alone, and a site's is that within a sphere whose radius is about 0.4 of its atom's shortest bond.", "The values with spin–orbit coupling rest on a further run, with no atom moved and the spins started along c. All the others leave it out."], "caution": "Some of these results are doubtful; see the notes after them.", "structure": {"cell": {"a": 3.197, "c": 5.188}, "sites": [["Zr", "1a", 0, 0, 0], ["Ta", "1b", "1/3", "2/3", 0.4936], ["C", "1c", "2/3", "1/3", 0.266]], "relaxed_in": "r²SCAN", "starting_structure": "a calculated one from the Alexandria database"}, "values": {"magnetic_order": "ferromagnetic", "kind_of_order_is_decided_in_this_method": false, "net_moment_μB_per_formula_unit": 0.6, "magnetisation_T": 0.15, "site_moments_μB": {"Zr": 0.1, "Ta": 0.08}, "spin_polarisation_at_fermi_level_percent": -43, "with_spin_orbit": {"net_spin_moment_μB_per_formula_unit": 0.57}, "without_it_on_the_same_k_points": {"net_spin_moment_μB_per_formula_unit": 0.61}, "list_of_orders": [{"order": "parallel spins", "energy_meV_per_magnetic_atom": 0}, {"order": "no moments", "energy_meV_per_magnetic_atom": 11.8}]}, "ground_state": {"method": "r²SCAN", "program": "dft", "energy_above_hull_meV_per_atom": 93}, "notes_on_the_results": {"notes": ["By their coarse meshes of k-points, the list's energies can be several meV off.", "The polarisation is averaged over about 0.1 eV, and is negative since it favours the minority spin.", "The magnetic order is undecided, since a rougher run with opposed spins, which are slight within the atomic spheres, ended near or below parallel spins and wasn't followed up. The values are for the lowest of the other states. DFT often gives a metal weak moments that the real one lacks, so this one's may not be real.", "No state is clearly lower than this one, of those found from five collinear starts. The list's distances and energies, per Zr or Ta atom, are from rougher runs with fewer k-points, on the structure relaxed from parallel spins. With the two compared states relaxed and with the full k-points, the best other state lies 9.5 meV per Zr or Ta atom higher. Most of the moment lies outside the spheres of the atoms that count as magnetic, so these energies aren't couplings between those atoms' spins. One rougher run, whose opposed spins are slight within the atomic spheres, ended 2.6 meV per Zr or Ta atom above parallel spins, and isn't counted among the other states. So parallel spins may lead by less or not at all."]}}